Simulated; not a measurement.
{"material": "amorphous SiO₂/largely crystalline HfO₂ with an oxide layer of 50% Gd and 50% Ti", "family": "dipole layers between amorphous silica and largely crystalline hafnia", "design": {"dopant": "Gd", "codopant": "Ti", "share": 50}, "added_cations_1e14_per_cm2": {"Gd": 3.63, "Ti": 3.63}, "method": "Learned potentials made this structure. NEP89 quenched the two films, and PET-MAD relaxed them, and then, with every mass set to 25 u, melted the middle of the stack at 5000 K, held it at 3200 K for 4.5 ps, cooled it to 1400 K in 9 ps and then to 100 K, and relaxed it. r²SCAN in VASP at 420 eV (PAW, Γ point, dipole correction) then relaxed it for up to 12 steps, towards 0.12 eV/Å. Atoms tagged 0 stayed where the potentials put them, and those tagged 2 moved as one body. A threshold shift is the vacuum step of a blank, which is the same stack with a layer of HfO₂, less this stack's. The learned potential is poor for open 4f shells, so it melted Y in place of Gd, and only the DFT relaxation tells the two apart. There Gd is trivalent, with its 4f electrons held in the core, so their levels are left out of the gap. Our DFT code has no PAW file of Eu, Gd or Yb with 4f in the core, so VASP calculated these cells. The undoped ones are our DFT code's.", "check_against_measurements": "This method missed its check: for six elements, differences between mean shifts were 0.32 V off, where 0.25 was allowed and predicting no change gives 0.44. That supports a large change's direction, and not its size. The other quantities are unchecked. Measured with Gd alone, in other stacks: about −0.35 V from a cap of unknown dose, though +0.11 V without the gate's silicon overlayer (Caraveo-Frescas et al., Applied Physics Letters, 2012). Measured with Ti alone, in other stacks: about +0.25 V for 1 nm of its oxide (Maeng et al., Applied Physics Letters 96, 082905, 2010).", "limits": "There is no silicon channel, gate metal or fixed charge, and the layer was put at the interface by hand. The potentials have no explicit long-range electrostatics. PET-MAD's energies favour large dipoles more than r²SCAN's do, so it probably exaggerates differences between layers. The slab's free faces can set its gap. The melt's height is fixed by an assumed volume for each oxide, which the added thickness mostly repeats.", "note": "This is one small glass. Its step scatters from glass to glass by 0.6 to 1.2 V, depending on the layer, so only the mean of many is a prediction. A state's shares are of its weight inside VASP's PAW spheres, and another division would give other shares.", "zero_of_the_shifts": "The blank only adds HfO₂ to HfO₂, which should shift nothing, yet its vacuum step lies 0.26 ± 0.05 V from that of the stack with no layer, for an unknown cause. So the zero of these shifts is unsure by about that much, and those from the blank were mostly more negative than the measured ones.", "threshold_shift_of_all_cells_V": {"mean": -0.309, "standard_error": 0.072, "cells": 126, "mean_from_the_stack_with_no_layer": -0.04}, "r2SCAN": {"vacuum_step_hafnia_less_silica_eV": -1.207, "slab_gap_eV": 3.092, "highest_filled_state_shares": {"Si": 0.0, "O": 0.86, "Hf": 0.02, "Gd": 0.11, "Ti": 0.0}, "lowest_empty_state_shares": {"Si": 0.0, "O": 0.09, "Hf": 0.07, "Gd": 0.0, "Ti": 0.84}, "threshold_shift_V": -0.333, "largest_force_left_eV_per_angstrom": 0.119, "dopants": {"Gd": {"effective_coordination_number": 4.57, "oxygen_bond_angstrom": 2.252, "share_of_its_oxygens_on_Si": 0.61, "share_of_its_oxygens_on_Hf": 0.17}, "Ti": {"effective_coordination_number": 4.08, "oxygen_bond_angstrom": 1.874, "share_of_its_oxygens_on_Si": 0.31, "share_of_its_oxygens_on_Hf": 0.5}}, "Si_O_Si_bridges": 39, "oxygens_on_one_Si": 18, "O_O_bonds": 0}, "structure_from_the_learned_potentials": {"cell_angstrom": [10.5, 10.5, 30.0], "elements": "Si O Si O O O O Si Si Si O Si Si O O O O O Si O O O Si Si O O Si O O Si Si O Si O O O O O Si O O Si O O O O O Si Si O O O O Si Si O O O O O O Si Si O O O O Si O Si O O O Hf Hf O Hf Hf O Hf Hf O O O O O O O O O Hf Hf Hf O O O O O O O Hf Hf Hf Hf O O O O Hf O O O Hf O O Hf O O O O O Hf O O O O O Hf O O O O Hf O Hf Hf Hf Hf O O O O O Hf O O Gd O O Ti O O O O Ti O Ti Gd Gd O Gd O Ti O O O", "tags": "1111100100001101100111010101011000010011100001010010110000011100101110112221112112112111112221111212111212121111121222121121221211121111121112211111111111111111111111", "positions_angstrom": [[6.658, 6.808, 10.163], [5.608, 9.812, 18.448], [0.039, 5.146, 9.952], [3.661, 8.723, 16.913], [7.263, 0.372, 10.227], [4.228, 0.771, 6.383], [3.615, 0.023, 8.737], [1.497, 6.972, 11.711], [8.544, 1.323, 6.499], [1.654, 8.799, 7.003], [7.317, 7.693, 6.48], [6.32, 3.353, 6.535], [7.428, 6.473, 13.101], [6.844, 3.124, 10.558], [10.498, 6.438, 8.924], [7.617, 4.938, 13.786], [9.271, 4.253, 10.019], [3.289, 8.769, 6.834], [4.272, 9.977, 7.352], [7.051, 8.31, 10.563], [3.246, 1.158, 12.48], [5.914, 0.772, 15.363], [1.027, 1.058, 6.214], [5.594, 3.025, 9.618], [3.034, 5.487, 8.4], [4.124, 9.269, 14.122], [7.544, 6.204, 7.123], [1.036, 8.448, 11.133], [8.376, 9.32, 8.363], [4.658, 1.005, 11.663], [7.481, 4.428, 15.393], [3.107, 3.1, 7.509], [0.102, 6.146, 7.344], [7.594, 2.522, 5.95], [7.888, 10.376, 6.083], [5.626, 1.393, 12.918], [9.104, 5.886, 6.816], [1.35, 9.315, 8.545], [2.229, 9.562, 16.758], [9.751, 10.363, 10.298], [0.355, 5.833, 11.384], [2.081, 4.222, 8.044], [1.308, 1.248, 7.82], [0.946, 4.78, 7.037], [2.177, 1.953, 5.436], [2.027, 10.118, 18.3], [8.712, 1.345, 8.143], [6.661, 9.716, 11.233], [7.343, 9.203, 7.083], [6.665, 4.953, 6.542], [5.06, 9.991, 11.223], [1.139, 9.95, 5.956], [4.556, 1.926, 10.32], [3.848, 5.773, 9.798], [8.544, 0.18, 9.267], [5.803, 9.532, 7.475], [6.145, 2.661, 8.013], [0.892, 7.412, 6.695], [7.179, 6.339, 8.701], [7.266, 5.97, 11.475], [1.319, 4.017, 9.526], [5.239, 8.675, 17.349], [2.012, 0.276, 8.931], [4.918, 3.121, 5.698], [2.799, 6.383, 10.897], [10.025, 1.533, 5.854], [1.634, 0.549, 10.478], [0.529, 9.986, 11.22], [4.608, 4.329, 9.902], [3.613, 2.255, 6.209], [5.052, 6.836, 9.928], [7.25, 9.821, 12.724], [2.068, 9.676, 22.715], [9.074, 8.004, 23.845], [0.335, 5.568, 22.237], [7.467, 1.354, 17.602], [9.088, 2.673, 21.638], [4.137, 0.906, 14.431], [9.083, 4.578, 22.743], [2.104, 2.317, 16.478], [5.494, 7.878, 20.169], [7.324, 6.76, 23.973], [3.437, 2.645, 15.07], [7.355, 1.062, 21.408], [5.572, 1.612, 23.42], [0.314, 6.478, 20.35], [2.155, 4.421, 16.846], [8.217, 2.047, 13.483], [9.09, 1.914, 19.649], [3.763, 9.036, 20.138], [3.815, 0.277, 23.252], [7.316, 0.276, 23.264], [5.571, 8.013, 23.839], [5.599, 1.717, 19.592], [3.835, 3.637, 21.217], [9.22, 7.198, 18.287], [0.594, 9.068, 20.287], [3.826, 9.199, 24.555], [0.182, 6.205, 15.875], [9.074, 1.608, 23.436], [0.359, 0.565, 19.409], [7.726, 5.63, 18.282], [3.78, 0.602, 19.39], [3.834, 5.571, 22.236], [1.948, 6.758, 18.256], [2.073, 1.612, 23.418], [3.821, 6.382, 20.292], [2.063, 7.106, 22.039], [3.629, 5.725, 17.503], [3.93, 1.076, 21.428], [8.998, 0.005, 14.685], [9.637, 4.702, 18.15], [2.08, 2.686, 21.652], [5.585, 4.585, 22.732], [3.842, 1.715, 17.645], [0.313, 0.274, 23.262], [5.565, 7.105, 22.033], [3.824, 6.758, 23.976], [1.508, 7.154, 13.323], [0.32, 9.194, 24.564], [0.679, 2.177, 14.952], [7.396, 0.4, 19.421], [7.314, 9.197, 24.564], [3.828, 6.349, 15.567], [2.084, 4.582, 22.734], [0.325, 6.754, 23.982], [7.333, 3.637, 21.245], [7.339, 5.569, 22.235], [0.341, 3.656, 21.215], [0.997, 8.766, 16.166], [7.386, 5.768, 16.331], [5.573, 9.677, 22.703], [5.711, 2.63, 17.402], [9.157, 9.923, 19.048], [9.028, 2.719, 17.624], [9.273, 8.095, 20.126], [5.581, 2.65, 21.598], [2.07, 8.008, 23.844], [2.114, 1.697, 19.818], [7.295, 3.728, 18.329], [0.245, 1.093, 21.434], [9.077, 7.101, 22.037], [9.068, 9.672, 22.718], [2.093, 7.682, 20.096], [2.376, 4.326, 12.894], [0.324, 10.312, 12.799], [10.289, 8.516, 14.345], [8.706, 7.342, 13.452], [7.186, 6.269, 20.178], [0.203, 6.154, 17.594], [2.566, 0.33, 15.789], [8.767, 3.521, 15.806], [5.36, 7.228, 18.183], [6.176, 3.529, 15.677], [10.051, 1.445, 13.775], [10.396, 2.505, 12.264], [4.861, 7.818, 14.727], [8.346, 3.638, 11.856], [1.998, 5.326, 14.623], [5.977, 7.063, 13.501], [1.941, 2.833, 11.642], [0.346, 1.767, 17.668], [7.276, 0.592, 14.08], [4.79, 4.323, 18.023], [7.248, 8.918, 20.301], [6.056, 8.472, 15.99]]}, "structure_after_r2SCAN": {"cell_angstrom": [10.5, 10.5, 30.0], "elements": "Si O Si O O O O Si Si Si O Si Si O O O O O Si O O O Si Si O O Si O O Si Si O Si O O O O O Si O O Si O O O O O Si Si O O O O Si Si O O O O O O Si Si O O O O Si O Si O O O Hf Hf O Hf Hf O Hf Hf O O O O O O O O O Hf Hf Hf O O O O O O O Hf Hf Hf Hf O O O O Hf O O O Hf O O Hf O O O O O Hf O O O O O Hf O O O O Hf O Hf Hf Hf Hf O O O O O Hf O O Gd O O Ti O O O O Ti O Ti Gd Gd O Gd O Ti O O O", "tags": "1111100100001101100111010101011000010011100001010010110000011100101110112221112112112111112221111212111212121111121222121121221211121111121112211111111111111111111111", "positions_angstrom": [[6.652, 6.841, 10.127], [5.837, 9.934, 18.196], [0.034, 5.134, 9.926], [3.875, 8.881, 16.693], [7.266, 0.388, 10.221], [4.228, 0.771, 6.383], [3.615, 0.023, 8.737], [1.481, 6.965, 11.667], [8.544, 1.323, 6.499], [1.654, 8.799, 7.003], [7.317, 7.693, 6.48], [6.32, 3.353, 6.535], [7.476, 6.525, 12.959], [6.817, 3.094, 10.539], [10.498, 6.438, 8.924], [7.682, 5.002, 13.624], [9.272, 4.23, 9.918], [3.289, 8.769, 6.834], [4.272, 9.977, 7.352], [7.055, 8.333, 10.541], [3.278, 1.179, 12.44], [5.932, 0.934, 15.346], [1.027, 1.058, 6.214], [5.575, 3.036, 9.593], [3.034, 5.487, 8.4], [4.195, 9.394, 13.993], [7.544, 6.204, 7.123], [0.962, 8.431, 11.116], [8.376, 9.32, 8.363], [4.676, 1.012, 11.605], [7.612, 4.519, 15.211], [3.107, 3.1, 7.509], [0.102, 6.146, 7.344], [7.594, 2.522, 5.95], [7.888, 10.376, 6.083], [5.668, 1.411, 12.841], [9.104, 5.886, 6.816], [1.35, 9.315, 8.545], [2.404, 9.649, 16.597], [9.748, 10.383, 10.301], [0.347, 5.8, 11.37], [2.081, 4.222, 8.044], [1.308, 1.248, 7.82], [0.946, 4.78, 7.037], [2.177, 1.953, 5.436], [2.238, 10.167, 18.159], [8.712, 1.345, 8.143], [6.668, 9.731, 11.222], [7.343, 9.203, 7.083], [6.665, 4.953, 6.542], [5.066, 9.995, 11.18], [1.139, 9.95, 5.956], [4.521, 1.938, 10.271], [3.848, 5.79, 9.784], [8.544, 0.18, 9.267], [5.803, 9.532, 7.475], [6.145, 2.661, 8.013], [0.892, 7.412, 6.695], [7.179, 6.339, 8.701], [7.312, 5.977, 11.372], [1.322, 4.018, 9.514], [5.458, 8.812, 17.086], [2.012, 0.276, 8.931], [4.918, 3.121, 5.698], [2.774, 6.455, 10.814], [10.025, 1.533, 5.854], [1.643, 0.524, 10.48], [0.524, 9.986, 11.208], [4.608, 4.346, 9.896], [3.613, 2.255, 6.209], [5.049, 6.856, 9.911], [7.272, 9.824, 12.71], [2.271, 9.794, 22.398], [9.277, 8.123, 23.528], [0.538, 5.686, 21.92], [7.69, 1.444, 17.34], [9.291, 2.803, 21.35], [4.186, 1.021, 14.341], [9.286, 4.696, 22.426], [2.25, 2.445, 16.39], [5.726, 8.004, 19.879], [7.527, 6.878, 23.656], [3.477, 2.803, 14.902], [7.55, 1.187, 21.116], [5.775, 1.73, 23.103], [0.527, 6.599, 20.038], [2.308, 4.519, 16.823], [8.256, 2.038, 13.442], [9.278, 2.018, 19.39], [4.006, 9.156, 19.907], [4.018, 0.395, 22.935], [7.519, 0.394, 22.947], [5.774, 8.131, 23.522], [5.806, 1.818, 19.319], [4.04, 3.764, 20.928], [9.394, 7.281, 18.044], [0.766, 9.19, 20.069], [4.029, 9.317, 24.238], [0.339, 6.285, 15.722], [9.277, 1.726, 23.118], [0.546, 0.672, 19.173], [7.927, 5.704, 18.043], [3.986, 0.716, 19.149], [4.037, 5.689, 21.918], [2.155, 6.95, 18.023], [2.276, 1.73, 23.1], [4.015, 6.481, 19.935], [2.266, 7.224, 21.722], [3.844, 5.817, 17.437], [4.122, 1.226, 21.142], [9.05, 0.036, 14.68], [9.811, 4.77, 17.967], [2.283, 2.816, 21.355], [5.788, 4.703, 22.415], [4.007, 1.814, 17.428], [0.516, 0.392, 22.946], [5.768, 7.223, 21.716], [4.027, 6.876, 23.659], [1.573, 7.158, 13.272], [0.523, 9.312, 24.247], [0.784, 2.281, 14.847], [7.608, 0.511, 19.147], [7.517, 9.316, 24.247], [3.992, 6.438, 15.491], [2.286, 4.7, 22.417], [0.528, 6.872, 23.665], [7.537, 3.759, 20.956], [7.542, 5.687, 21.918], [0.544, 3.783, 20.921], [1.169, 8.828, 16.07], [7.553, 5.876, 16.122], [5.776, 9.796, 22.386], [5.902, 2.67, 17.146], [9.365, 10.036, 18.782], [9.214, 2.825, 17.39], [9.473, 8.218, 19.843], [5.789, 2.778, 21.303], [2.273, 8.126, 23.527], [2.31, 1.822, 19.538], [7.486, 3.806, 18.045], [0.45, 1.243, 21.15], [9.28, 7.22, 21.72], [9.271, 9.79, 22.401], [2.302, 7.873, 19.816], [2.51, 4.433, 12.697], [0.351, 10.324, 12.786], [10.349, 8.476, 14.323], [8.75, 7.389, 13.314], [7.371, 6.376, 19.903], [0.426, 6.224, 17.456], [2.651, 0.459, 15.667], [8.918, 3.628, 15.589], [5.582, 7.36, 17.914], [6.305, 3.625, 15.46], [10.115, 1.478, 13.739], [10.426, 2.504, 12.203], [4.932, 7.908, 14.553], [8.366, 3.635, 11.787], [2.206, 5.322, 14.527], [6.013, 7.124, 13.31], [1.994, 2.847, 11.562], [0.52, 1.842, 17.466], [7.338, 0.595, 14.071], [5.003, 4.38, 17.8], [7.466, 9.034, 20.022], [6.237, 8.605, 15.704]]}, "run_times": ["melt and quench of 2 cells with the learned potential PET-MAD, 64 runs (166 atoms): 3,699 to 5,642 s each on 4 vCPUs (AMD EPYC).", "r²SCAN relaxation in VASP, 128 runs (166 atoms): 1,316 to 18,866 s each on 16 vCPUs (AMD EPYC, Intel Xeon).", "HSE06 single point in VASP, 4 runs (166 atoms): 1,279 to 2,992 s each on 16 vCPUs (AMD EPYC, Intel Xeon)."]}